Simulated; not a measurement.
{"material": "amorphous SiO₂/largely crystalline HfO₂ with an oxide layer of 50% Sr and 50% Zr, at 10.9×10¹⁴ cations/cm²", "family": "thinner and thicker dipole layers between amorphous silica and largely crystalline hafnia", "design": {"dopant": "Zr", "codopant": "Sr", "share": 50, "cations": 12}, "added_cations_1e14_per_cm2": {"Sr": 5.44, "Zr": 5.44}, "method": "Learned potentials made this structure. NEP89 quenched the two films, and PET-MAD relaxed them, and then, with every mass set to 25 u, melted the middle of the stack at 5000 K, held it at 3200 K for 4.5 ps, cooled it to 1400 K in 9 ps and then to 100 K, and relaxed it. r²SCAN at 500 eV (PAW, Γ point, dipole correction) then relaxed it for up to 12 steps, towards 0.12 eV/Å. Atoms tagged 0 stayed where the potentials put them, and those tagged 2 moved as one body. The undoped stacks' and crystalline oxides' values were calculated beforehand in the DFT code, with the same PAW files. A threshold shift is the vacuum step of a blank, which is the same stack with a layer of HfO₂, less this stack's. The blank's layer has as many cations as this one. What HSE06 adds to the blank is taken from a blank with eight. No cell was tested for whether bonds still join the silica to the hafnia.", "check_against_measurements": "At this dose the method failed its check. With La, Al and Y, mean shifts from the blank were 0.37 V off, where predicting no shift gives 0.29, though the three came out in the measured order. From the stack with no layer, which wasn't the check's zero, they were 0.20 V off. The measured values were interpolated or scaled from other doses, and the other elements and quantities are unchecked at this one. Measured with Sr alone, in other stacks: the most negative of five caps of unknown dose (Kirsch et al., Applied Physics Letters, 2008), whose shifts were 0.25 to 0.6 V in size (Sivasubramani et al., VLSI Symposium 2007). No measured shift was compared for Zr.", "limits": "There is no silicon channel, gate metal or fixed charge, and the layer was put at the interface by hand. The potentials have no explicit long-range electrostatics. PET-MAD's energies favour large dipoles more than r²SCAN's do, so it probably exaggerates differences between layers. The slab's free faces can set its gap. The melt's height is fixed by an assumed volume for each oxide, which the added thickness mostly repeats.", "note": "This is one small glass. Its step scatters from glass to glass by 0.6 to 1.2 V, depending on the layer, so only the mean of many is a prediction. A state's shares are as the DFT code divides it among the atoms, and another division would give other shares.", "zero_of_the_shifts": "The blank only adds HfO₂ to HfO₂, which should shift nothing, yet its vacuum step lies 0.41 ± 0.05 V from that of the stack with no layer, for an unknown cause. So the zero of these shifts is unsure by about that much, and those from the blank were mostly more negative than the measured ones.", "threshold_shift_of_all_cells_V": {"mean": -0.906, "standard_error": 0.074, "cells": 127, "mean_from_the_stack_with_no_layer": -0.501}, "r2SCAN": {"vacuum_step_hafnia_less_silica_eV": -1.995, "slab_gap_eV": 3.519, "highest_filled_state_shares": {"O": 0.94, "Si": 0.04, "Hf": 0.0, "Sr": 0.02, "Zr": 0.0}, "lowest_empty_state_shares": {"O": 0.43, "Si": 0.0, "Hf": 0.5, "Sr": 0.0, "Zr": 0.07}, "threshold_shift_V": 0.759, "largest_force_left_eV_per_angstrom": 0.197, "dopants": {"Sr": {"effective_coordination_number": 5.29, "oxygen_bond_angstrom": 2.524, "share_of_its_oxygens_on_Si": 0.5, "share_of_its_oxygens_on_Hf": 0.31}, "Zr": {"effective_coordination_number": 5.07, "oxygen_bond_angstrom": 2.066, "share_of_its_oxygens_on_Si": 0.25, "share_of_its_oxygens_on_Hf": 0.57}}, "Si_O_Si_bridges": 42, "oxygens_on_one_Si": 12, "O_O_bonds": 0}, "structure_from_the_learned_potentials": {"cell_angstrom": [10.5, 10.5, 30.0], "elements": "O Si O O Si Si O O O O O Si O Si O Si O O Si O O O O Si Si O Si O Si O Si O O O Si Si O O Si O O O Si O Si O Si Si Si O O O Si Si O O O Si O O O O O O O Si O O O O O O O O O Hf Hf O O O O O O O O Hf O O O O O O O Hf O O O O O O Hf Hf O O O O Hf O Hf Hf O O O Hf Hf O O O O Hf O O O Hf O Hf O O O Hf Hf Hf O Hf O Hf O Hf Hf Hf Hf O O Hf O Sr Zr O Sr O O Sr Sr O O O Zr O O Zr O Sr Zr O Zr Zr O O O O O O Sr O", "tags": "100000110010011000101101101111001010101110010001001100001110001000001010212211122222122112221212211112211111122111121221112122222222221111221111111111111111111111111111111111", "positions_angstrom": [[8.346, 9.413, 9.469], [5.124, 1.172, 6.046], [5.323, 3.706, 8.384], [8.865, 1.651, 5.748], [7.66, 2.62, 6.267], [10.136, 1.412, 6.719], [7.503, 3.166, 12.257], [3.885, 0.416, 10.199], [8.237, 4.099, 6.015], [4.528, 6.225, 8.39], [1.78, 10.086, 15.26], [8.641, 9.618, 7.875], [7.549, 8.554, 5.024], [6.722, 4.14, 13.293], [2.661, 2.81, 11.998], [0.167, 6.698, 8.41], [8.772, 8.165, 7.173], [3.753, 8.69, 8.851], [2.845, 9.995, 9.288], [9.89, 0.076, 7.597], [9.687, 4.417, 9.904], [4.938, 1.152, 12.564], [0.75, 8.021, 7.613], [10.35, 5.539, 10.871], [1.757, 8.56, 15.816], [2.434, 0.303, 7.909], [7.166, 8.793, 10.392], [10.362, 6.903, 9.974], [2.16, 3.716, 10.766], [3.284, 4.279, 9.761], [5.025, 7.752, 8.434], [9.002, 6.321, 5.205], [6.063, 1.811, 10.125], [10.246, 2.674, 7.747], [8.836, 2.24, 11.976], [6.013, 2.256, 8.58], [8.767, 0.742, 12.546], [3.163, 4.462, 6.986], [10.127, 2.925, 9.39], [10.144, 2.95, 12.574], [6.236, 9.915, 11.136], [3.552, 1.296, 5.665], [1.809, 5.321, 6.684], [0.712, 8.566, 17.161], [9.44, 5.14, 6.233], [1.423, 5.681, 8.237], [2.34, 0.419, 6.299], [8.231, 6.805, 12.726], [8.935, 7.883, 5.565], [7.305, 10.165, 7.151], [3.219, 8.124, 16.265], [7.09, 5.7, 12.978], [4.047, 4.688, 8.378], [1.264, 8.144, 6.064], [5.156, 1.198, 7.683], [0.493, 4.634, 5.964], [6.224, 7.839, 9.517], [5.218, 0.735, 11.024], [9.177, 1.974, 10.313], [9.471, 5.82, 7.711], [0.996, 1.225, 5.894], [10.416, 8.448, 5.161], [9.551, 5.962, 12.231], [2.024, 6.709, 5.818], [6.22, 2.295, 5.555], [6.49, 9.203, 6.103], [7.465, 2.416, 7.872], [5.609, 8.139, 6.958], [1.312, 5.015, 11.34], [2.268, 9.375, 5.777], [1.161, 2.712, 9.931], [5.518, 10.246, 5.368], [4.527, 5.037, 24.926], [8.237, 3.286, 19.234], [7.012, 10.286, 23.159], [8.487, 3.286, 24.546], [6.882, 1.553, 19.619], [2.814, 6.826, 19.176], [8.358, 1.51, 21.044], [1.762, 3.283, 23.16], [4.53, 8.535, 24.923], [7.009, 3.287, 23.163], [9.734, 3.294, 22.958], [4.53, 1.536, 24.923], [5.552, 6.712, 19.377], [5.897, 5.037, 23.453], [4.487, 10.288, 22.966], [2.829, 10.234, 19.155], [2.043, 1.732, 17.45], [1.762, 6.782, 23.162], [2.087, 1.531, 24.973], [9.782, 1.538, 24.912], [0.322, 10.442, 19.224], [0.648, 5.033, 23.445], [8.074, 10.283, 19.125], [7.341, 8.537, 24.974], [2.086, 5.03, 24.975], [0.415, 1.57, 21.259], [4.464, 4.509, 16.914], [5.599, 8.548, 21.273], [7.162, 10.117, 16.998], [0.652, 8.532, 23.443], [4.483, 6.788, 22.968], [2.871, 3.393, 19.22], [6.805, 1.629, 17.466], [0.297, 6.749, 19.336], [6.91, 8.442, 19.655], [0.42, 8.604, 21.187], [4.166, 6.804, 20.842], [0.652, 1.532, 23.442], [7.342, 1.535, 24.973], [8.067, 6.723, 19.388], [5.575, 10.299, 19.223], [9.517, 10.316, 20.778], [4.242, 3.328, 20.828], [2.087, 8.534, 24.974], [3.141, 1.533, 20.964], [7.011, 6.786, 23.163], [1.764, 10.283, 23.157], [6.911, 5.01, 19.646], [3.095, 5.071, 21.057], [8.752, 9.68, 15.926], [9.78, 5.038, 24.919], [9.523, 3.255, 20.886], [9.782, 8.534, 24.914], [8.488, 6.784, 24.547], [4.482, 3.291, 22.968], [9.735, 6.787, 22.958], [7.34, 5.036, 24.976], [3.232, 3.282, 24.552], [8.488, 10.284, 24.544], [5.899, 1.535, 23.452], [9.738, 10.286, 22.958], [3.234, 10.282, 24.549], [8.394, 8.592, 21.056], [4.227, 10.257, 20.78], [5.635, 1.513, 21.274], [1.716, 1.554, 19.52], [3.234, 6.782, 24.552], [5.9, 8.536, 23.451], [1.572, 8.526, 19.469], [8.357, 4.965, 21.122], [0.409, 5.001, 21.275], [1.644, 5.112, 19.553], [9.745, 2.958, 16.278], [0.839, 0.697, 11.793], [9.478, 6.763, 20.86], [5.881, 10.037, 15.597], [5.019, 6.831, 16.981], [7.035, 3.728, 14.831], [0.828, 7.576, 14.858], [0.146, 4.485, 14.285], [3.799, 0.072, 16.723], [6.843, 8.292, 17.618], [7.206, 4.777, 17.537], [1.593, 9.739, 10.205], [6.112, 3.354, 16.58], [5.106, 4.07, 13.165], [8.518, 7.615, 14.083], [2.709, 3.519, 16.763], [2.312, 3.511, 14.776], [7.165, 9.924, 13.577], [3.888, 2.66, 13.662], [1.274, 4.77, 17.441], [9.61, 7.714, 15.871], [9.51, 4.24, 17.584], [5.638, 3.265, 19.335], [4.456, 2.245, 15.612], [3.061, 8.547, 20.985], [9.442, 5.841, 16.309], [0.258, 3.334, 19.257], [5.618, 4.994, 21.308], [0.062, 0.65, 16.609], [7.776, 7.948, 11.649]]}, "structure_after_r2SCAN": {"cell_angstrom": [10.5, 10.5, 30.0], "elements": "O Si O O Si Si O O O O O Si O Si O Si O O Si O O O O Si Si O Si O Si O Si O O O Si Si O O Si O O O Si O Si O Si Si Si O O O Si Si O O O Si O O O O O O O Si O O O O O O O O O Hf Hf O O O O O O O O Hf O O O O O O O Hf O O O O O O Hf Hf O O O O Hf O Hf Hf O O O Hf Hf O O O O Hf O O O Hf O Hf O O O Hf Hf Hf O Hf O Hf O Hf Hf Hf Hf O O Hf O Sr Zr O Sr O O Sr Sr O O O Zr O O Zr O Sr Zr O Zr Zr O O O O O O Sr O", "tags": "100000110010011000101101101111001010101110010001001100001110001000001010212211122222122112221212211112211111122111121221112122222222221111221111111111111111111111111111111111", "positions_angstrom": [[8.396, 9.394, 9.454], [5.124, 1.172, 6.046], [5.323, 3.706, 8.384], [8.865, 1.651, 5.748], [7.66, 2.62, 6.267], [10.136, 1.412, 6.719], [7.782, 3.072, 12.075], [3.916, 0.391, 10.177], [8.237, 4.099, 6.015], [4.528, 6.225, 8.39], [1.903, 10.151, 14.684], [8.641, 9.618, 7.875], [7.549, 8.554, 5.024], [6.936, 4.079, 12.991], [2.812, 2.732, 11.894], [0.167, 6.698, 8.41], [8.772, 8.165, 7.173], [3.753, 8.69, 8.851], [2.841, 9.991, 9.287], [9.89, 0.076, 7.597], [9.755, 4.368, 9.909], [5.063, 0.984, 12.533], [0.75, 8.021, 7.613], [10.428, 5.5, 10.839], [1.81, 8.609, 15.278], [2.434, 0.303, 7.909], [7.22, 8.73, 10.32], [10.409, 6.884, 9.982], [2.226, 3.658, 10.722], [3.332, 4.33, 9.779], [5.025, 7.752, 8.434], [9.002, 6.321, 5.205], [6.091, 1.783, 10.115], [10.246, 2.674, 7.747], [9.086, 2.087, 11.877], [6.013, 2.256, 8.58], [8.939, 0.596, 12.449], [3.163, 4.462, 6.986], [10.224, 2.882, 9.372], [10.412, 2.73, 12.509], [6.282, 9.843, 11.041], [3.552, 1.296, 5.665], [1.809, 5.321, 6.684], [0.85, 8.685, 16.674], [9.44, 5.14, 6.233], [1.423, 5.681, 8.237], [2.34, 0.419, 6.299], [8.305, 6.758, 12.616], [8.935, 7.883, 5.565], [7.305, 10.165, 7.151], [3.279, 8.138, 15.732], [7.158, 5.648, 12.63], [4.047, 4.688, 8.378], [1.264, 8.144, 6.064], [5.156, 1.198, 7.683], [0.493, 4.634, 5.964], [6.263, 7.78, 9.475], [5.276, 0.651, 10.956], [9.303, 1.877, 10.228], [9.471, 5.82, 7.711], [0.996, 1.225, 5.894], [10.416, 8.448, 5.161], [9.661, 5.932, 12.215], [2.024, 6.709, 5.818], [6.22, 2.295, 5.555], [6.49, 9.203, 6.103], [7.465, 2.416, 7.872], [5.609, 8.139, 6.958], [1.368, 4.942, 11.358], [2.268, 9.375, 5.777], [1.276, 2.723, 9.813], [5.518, 10.246, 5.368], [5.194, 5.005, 24.479], [8.829, 3.235, 18.851], [7.678, 10.254, 22.712], [9.153, 3.254, 24.098], [7.569, 1.548, 19.177], [3.498, 6.843, 18.718], [9.011, 1.478, 20.643], [2.428, 3.251, 22.713], [5.196, 8.503, 24.476], [7.675, 3.255, 22.716], [10.4, 3.263, 22.511], [5.196, 1.504, 24.476], [6.223, 6.729, 18.908], [6.563, 5.005, 23.006], [5.153, 10.256, 22.519], [3.491, 10.202, 18.684], [2.427, 1.714, 17.053], [2.428, 6.751, 22.715], [2.754, 1.499, 24.526], [10.448, 1.506, 24.465], [0.978, 10.373, 18.85], [1.315, 5.002, 22.998], [8.722, 10.29, 18.705], [8.008, 8.506, 24.527], [2.753, 4.999, 24.528], [1.066, 1.54, 20.835], [4.934, 4.642, 16.578], [6.272, 8.509, 20.826], [7.466, 10.095, 16.672], [1.318, 8.5, 22.995], [5.15, 6.756, 22.52], [3.477, 3.354, 18.783], [7.348, 1.615, 17.052], [0.98, 6.78, 18.93], [7.623, 8.375, 19.209], [1.076, 8.574, 20.794], [4.841, 6.789, 20.391], [1.318, 1.5, 22.995], [8.009, 1.503, 24.526], [8.761, 6.647, 18.974], [6.247, 10.105, 18.704], [10.149, 10.286, 20.368], [4.864, 3.299, 20.37], [2.754, 8.502, 24.526], [3.81, 1.49, 20.5], [7.677, 6.754, 22.716], [2.431, 10.252, 22.71], [7.544, 5.001, 19.23], [3.757, 5.059, 20.589], [8.958, 9.892, 15.429], [10.446, 5.007, 24.472], [10.16, 3.222, 20.466], [10.448, 8.503, 24.467], [9.154, 6.752, 24.099], [5.148, 3.26, 22.521], [10.401, 6.755, 22.51], [8.006, 5.004, 24.529], [3.899, 3.25, 24.105], [9.154, 10.253, 24.096], [6.565, 1.504, 23.004], [10.404, 10.255, 22.51], [3.9, 10.25, 24.102], [9.053, 8.55, 20.62], [4.909, 10.217, 20.297], [6.299, 1.445, 20.784], [2.323, 1.52, 19.098], [3.9, 6.75, 24.105], [6.566, 8.505, 23.004], [2.217, 8.527, 19.098], [9.004, 4.928, 20.706], [1.063, 4.989, 20.835], [2.277, 5.121, 19.118], [10.22, 3.026, 15.892], [1.006, 0.301, 12.176], [10.153, 6.718, 20.44], [6.036, 9.608, 15.503], [5.279, 7.063, 16.576], [7.27, 3.784, 14.545], [0.779, 7.729, 14.37], [0.529, 4.536, 13.966], [3.957, 0.025, 16.138], [7.824, 8.153, 17.133], [7.805, 4.738, 17.178], [1.628, 9.712, 10.242], [6.531, 3.417, 16.343], [5.344, 3.944, 12.762], [8.424, 7.517, 14.02], [3.22, 3.515, 16.44], [2.676, 3.573, 14.534], [7.28, 9.828, 13.391], [4.133, 2.629, 13.424], [1.812, 4.816, 17.098], [9.65, 7.784, 15.695], [10.063, 4.293, 17.211], [6.231, 3.246, 18.86], [4.82, 2.263, 15.41], [3.716, 8.535, 20.563], [9.947, 5.873, 15.99], [0.87, 3.303, 18.857], [6.255, 4.977, 20.858], [0.308, 0.711, 16.291], [7.896, 7.93, 11.561]]}, "run_times": ["melt and quench of 2 cells with the learned potential PET-MAD, 64 runs (174 atoms): 2,868 to 5,263 s each on 4 vCPUs (AMD EPYC, Intel Xeon).", "r²SCAN relaxation, 127 runs (174 atoms): 126 to 1,047 s each on 16 vCPUs (AMD EPYC, Intel Xeon).", "HSE06 single point, 4 runs (174 atoms): 421 to 773 s each on 16 vCPUs (AMD EPYC)."]}